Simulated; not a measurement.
{"formula": "Rh6PtGa", "space_group": "C2/m", "property": "electric field gradients and quadrupole couplings", "method": {"name": "r²SCAN", "program": "dft", "known_error": "These runs use's own PAW data, which differ from the ground state's."}, "notes": ["The gradients are for atoms at rest. Vzz is the tensor's principal value of largest size. A coupling is the size of eQVzz/h, for the isotope's tabulated quadrupole moment Q (Stone, IAEA, INDC(NDS)-0833, 2021). A site's number counts its element's sites in the structure's order.", "Spin–orbit coupling is left out, which can move the gradients at and beside Pt. In our tests it moved some heavy elements' by next to nothing, and Bi's in Bi₂Se₃ by over half.", "We haven't compared a gradient at Pt with measurement, so the known error doesn't cover it."], "caution": "Some of these results are doubtful; see the notes after them.", "values": {"sites": {"Rh1": {"Vzz_1e21_V_per_m2": 1.5, "asymmetry": 0.22}, "Rh2": {"Vzz_1e21_V_per_m2": 2.03, "asymmetry": 0.47}, "Rh3": {"Vzz_1e21_V_per_m2": -0.88, "asymmetry": 0.6}, "Pt": {"Vzz_1e21_V_per_m2": -4.0, "asymmetry": 0.15, "Vzz_axis": "along a"}, "Ga": {"Vzz_1e21_V_per_m2": -0.75, "asymmetry": 0.11, "isotope": "69Ga", "quadrupole_coupling_size_MHz": 3.11, "highest_NQR_line_MHz": 1.56}}}, "structure": {"cell": {"a": 8.518, "b": 3.836, "c": 7.653, "beta": 116.92}, "sites": [["Rh", "4i", 0.2461, 0, 0.8685], ["Rh", "4i", 0.2512, 0, 0.3784], ["Rh", "4i", 0.4998, 0, 0.2521], ["Pt", "2a", 0, 0, 0], ["Ga", "2c", 0, 0, 0.5]], "relaxed_in": "r²SCAN", "starting_structure": "a calculated one from the Alexandria database"}, "ground_state": {"method": "r²SCAN", "program": "dft", "energy_above_hull_meV_per_atom": 25, "magnetic_order": "none"}, "notes_on_the_results": {"notes": ["By Löwdin's projections in the DFT code, Pt's d orbitals hold 8.86 electrons, and dxy + dx²−y² − (dxz + dyz)/2 − dz² is −0.04, with z along the axis of Vzz. These counts move charge from anions to cations, so they compare only between sites with like neighbours, and to about 0.03 electron. A positive imbalance makes Vzz more positive, but uneven p orbitals, which aren't counted, often outweigh it.", "The gradient at Pt is what is left of large parts that cancel.", "At Rh1, Rh2, Rh3 and Ga, a coarser mesh of k-points may change the gradient by up to a quarter, or by 0.04 × 10²¹ V/m² where it is small."]}, "run_times": {"this_property": ["r²SCAN single point with electric field gradients (8 atoms, 3,600 k-points): 66 s on 16 vCPUs (Intel Xeon).", "r²SCAN single point with electric field gradients on a coarser k-mesh as a check (8 atoms, 1,920 k-points): 3.4 min on 4 vCPUs (Intel Xeon).", "r²SCAN single point (8 atoms, 882 k-points): 19 s on 16 vCPUs (AMD EPYC).", "Together these used 36 vCPU-minutes."]}}